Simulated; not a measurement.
{"formula": "Gd2(C2O4)(HPO3)2·4H2O", "space_group": "P-1", "property": "altermagnetism and spin splitting", "method": {"name": "r²SCAN", "program": "dft", "known_error": "Its classing of a given order agreed with a second analysis for all 137 antiferromagnets in our tests, so it is as sure as the calculated order and structure."}, "notes": ["These values belong to the calculated collinear order, which may well not be the real one, and another order would have others.", "The remaining notes are on the crystal's structure and ground state.", "The gap in r²SCAN is typically 20 to 30% too narrow, by our tests.", "r²SCAN can choose the wrong magnetic order, or give one to a crystal that really has none."], "caution": "The crystal's structure or ground state is in some doubt; see the notes after the results.", "structure": {"cell": {"a": 6.531, "b": 6.924, "c": 7.572, "alpha": 110.36, "beta": 94.65, "gamma": 90.61}, "sites": [["Gd", "2i", 0.1273, 0.223, 0.4349], ["H", "2i", 0.1699, 0.5172, 0.8251], ["H", "2i", 0.281, 0.3264, 0.86], ["H", "2i", 0.3887, 0.7119, 0.2992], ["H", "2i", 0.5519, 0.1563, 0.9348], ["H", "2i", 0.5378, 0.7628, 0.8717], ["C", "2i", 0.0664, 0.9096, 0.0011], ["P", "2i", 0.3306, 0.7474, 0.4808], ["O", "2i", 0.0605, 0.7582, 0.8492], ["O", "2i", 0.1702, 0.9276, 0.1524], ["O", "2i", 0.1805, 0.5709, 0.4701], ["O", "2i", 0.2011, 0.9412, 0.5379], ["O", "2i", 0.2025, 0.3724, 0.7666], ["O", "2i", 0.4308, 0.2163, 0.9951], ["O", "2i", 0.4745, 0.2329, 0.3899]], "relaxed_in": "r²SCAN", "starting_structure": "a measured one from the Crystallography Open Database"}, "values": {"is_altermagnet": false, "largest_spin_moment_within_a_sphere_μB": 6.88}, "ground_state": {"method": "r²SCAN", "program": "dft", "energy_above_hull_meV_per_atom": 110, "magnetic_order": "antiferromagnetic", "kind_of_order_is_decided_in_this_method": false}, "notes_on_the_results": {"notes": ["In the calculated order, spins are opposed in all of the Gd–Gd pairs at 3.94 Å and in all at 4.03 Å. The real crystal's pattern can be another.", "It isn't an altermagnet, since an inversion takes one spin's atoms to the other's, which makes the two spins' bands the same at every k-point. None of the orders that were searched is one.", "The remaining notes are on the crystal's structure and ground state.", "The magnetic order is undecided, since the lowest states are too close to rank with confidence."]}}